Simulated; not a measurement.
{"formula": "CdMn3I8", "space_group": "R-3m", "property": "magnetic ordering temperature, exchange couplings and magnons", "method": {"name": "r²SCAN+U+rVV10 (U = 1.7 eV on Mn) fit to collinear orders' energies, with a classical Monte Carlo", "program": "The DFT code and UppASD 6.0.2", "known_error": "On oxides and fluorides with a U it was mostly too low, and came within a quarter of the measured ordering temperature for 7 of 9 in our first test but only 1 of 11 in a second, where it gave 0.1 to 2 times the measured one, and it was far too high for a ferromagnetic iodide."}, "notes": ["These values belong to the calculated collinear order, which may well not be the real one, and another order would have others.", "The couplings are from the energies of collinear orders, with the relaxed crystal held. 15 runs were made, in cells of up to 24 atoms. The k-meshes have 12 to 24 points.", "The model leaves out anisotropy, which can hold a collinear order against a small gain.", "The Curie–Weiss temperature is much rougher than an ordering temperature, and can have the wrong sign where couplings compete.", "A coupling's neighbours are the number of such pairs that an atom of its first site has, on average.", "With the same couplings, quantum spins S would have mean-field and Curie–Weiss temperatures (S + 1)/S times as large as these classical ones.", "With a U the couplings and magnons may still be too strong. Classical spins order too low, which can hide that in the temperature.", "The values leave out spin–orbit coupling.", "The remaining notes are on the crystal's structure and ground state.", "In our tests on five chlorides and bromides, the gap in r²SCAN with a U was up to 1.5 eV too narrow.", "With spin–orbit coupling a gap in r²SCAN+U+rVV10 is usually too narrow, so it needn't be nearer the real one than the gap without.", "r²SCAN+U+rVV10 can choose the wrong magnetic order, or give one to a crystal that really has none."], "caution": "Some of these results are doubtful; see the notes after them.", "structure": {"cell": {"a": 8.344, "c": 20.62}, "sites": [["Cd", "3a", 0, 0, 0], ["Mn", "9e", 0.5, 0, 0], ["I", "6c", 0, 0, 0.2526], ["I", "18h", 0.1635, 0.8365, 0.5849]], "relaxed_in": "r²SCAN+U+rVV10 (U = 1.7 eV on Mn)", "starting_structure": "a calculated one from the Alexandria database"}, "values": {"neel_temperature_K": null, "mean_field_temperature_K": null, "curie_weiss_temperature_K": 0.085, "model_keeps_the_order": false, "magnon_bandwidth_meV": null, "mean_spins_with_what_they_induce_μB": {"Mn": 5.0}, "chief_couplings": [{"pair": "Mn–Mn", "distance_Å": 4.17, "neighbours": 4, "spins": "parallel", "J_meV": 0.88}, {"pair": "Mn–Mn", "distance_Å": 7.23, "neighbours": 4, "spins": "parallel", "J_meV": -0.11}, {"pair": "Mn–Mn", "distance_Å": 7.28, "neighbours": 4, "spins": "opposed", "J_meV": -0.07}, {"pair": "Mn–Mn", "distance_Å": 8.34, "neighbours": 4, "spins": "parallel", "J_meV": -0.34}, {"pair": "Mn–Mn", "distance_Å": 8.34, "neighbours": 2, "spins": "parallel", "J_meV": -0.22}, {"pair": "Mn–Mn", "distance_Å": 8.39, "neighbours": 2, "spins": "opposed", "J_meV": -0.19}, {"pair": "Mn–Mn", "distance_Å": 8.39, "neighbours": 4, "spins": "opposed", "J_meV": -0.15}]}, "ground_state": {"method": "r²SCAN+U+rVV10", "program": "dft", "energy_above_hull_meV_per_atom": 2, "magnetic_order": "antiferromagnetic"}, "notes_on_the_results": {"notes": ["They are fitted to E = −Σ J e·e over pairs of unit vectors, so a positive J favours parallel spins. There are 7 couplings, out to 8.4 Å, which take in those of longer bonds. The fit misses the energies by 0.07 meV per spin, where those energies span 3.1 meV per spin. So large a misfit could hide weak couplings that matter, so the results are rough.", "All of one atom's couplings add up to: Mn +2.56 meV. In such a sum each counts as positive where it favours this order. In the model, parallel spins lie 1.3 meV per spin above this order, with the structure held.", "Cooled in UppASD, the model ends in a spiral or canted state, 0.28 meV per spin below this order. That gain is 18.0% of the cooled state's energy. In that state the Mn–Mn pairs at 4.17 Å that are parallel in this order have a mean cosine of +0.70, and the Mn–Mn pairs at 8.34 Å that are parallel in this order have a mean cosine of +0.04.", "In a classical Monte Carlo (UppASD) the cooled state orders at 4.3 K, against 12 K in mean field. Since that state isn't the collinear order that was calculated, neither of its temperatures is given as a value.", "The remaining notes are on the crystal's structure and ground state.", "The crystal's relaxation began in space group C2/m with 12 atoms in the primitive cell, and ended within 0.03 Å of the higher symmetry of space group R-3m.", "The ground state's band edges weren't searched for again with spin–orbit coupling, so its gap with that may be too wide."]}, "run_times": {"this_property": ["r²SCAN+U+rVV10 single point, 14 runs (spin-polarised): from 9 s (12 atoms, 24 k-points) to 40 s (24 atoms, 12 k-points) on 16 vCPUs (Intel Xeon), summing to 5.1 min.", "r²SCAN+U+rVV10 single point (12 atoms, 24 k-points, spin-polarised): 16 s on 4 vCPUs (Intel Xeon).", "UppASD, classical Heisenberg Monte Carlo temperature scan with the model's ground state (6 spins and 72 couplings per cell, supercells of some thousands of spins): 59 s on 16 vCPUs (AMD EPYC).", "Together these used 99 vCPU-minutes."]}}